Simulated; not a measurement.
{"formula": "Cs2RbTaTe4", "space_group": "I-42m", "property": "effective masses", "method": {"name": "r²SCAN+rVV10 without spin–orbit coupling or phonons, as the bare bands' conductivity masses, averaged over each edge's carriers at 300 K", "program": "The DFT code and BoltzTraP2 26.3.1", "known_error": "In our tests against HSE06 with spin–orbit coupling, r²SCAN's mean masses were 8% off for the electrons of 12 semiconductors and 13% off for the holes of nine, which were mostly too light."}, "notes": ["A carrier's mass is the harmonic mean over directions.", "The distance to the next band is the least at one k-point, among the states within 0.1 eV of the edge.", "Spin–orbit coupling on its heavy atoms can change the masses markedly.", "Spin–orbit coupling splits a degenerate valence top, and can make the holes' density-of-states mass lighter.", "Coordinates of k are in the reciprocal axes of the conventional cell.", "The remaining notes are on the crystal's structure and ground state.", "The gap in r²SCAN+rVV10 is typically 20 to 30% too narrow, by our tests.", "With spin–orbit coupling a gap in r²SCAN+rVV10 is usually too narrow, so it needn't be nearer the real one than the gap without."], "structure": {"cell": {"a": 9.1, "c": 8.7}, "sites": [["Cs", "4c", 0, 0.5, 0], ["Rb", "2a", 0, 0, 0], ["Ta", "2b", 0, 0, 0.5], ["Te", "8i", 0.1664, 0.1664, 0.3261]], "relaxed_in": "r²SCAN+rVV10", "starting_structure": "a calculated one from the Open Quantum Materials Database"}, "values": {"electron_mass_mₑ": 0.9, "electron_masses_by_direction_mₑ": {"in the ab plane": 0.81, "along c": 1.1}, "electron_density_of_states_mass_mₑ": 0.9, "effective_density_of_conduction_states_at_300_K_per_cm3": 2.1e+19, "conduction_bottom_at": "zone-boundary point k = (1, 0, 0)", "distance_to_the_next_conduction_band_eV": 0.05, "hole_mass_mₑ": 1.1, "hole_masses_by_direction_mₑ": {"in the ab plane": 1.1, "along c": 1.3}, "hole_density_of_states_mass_mₑ": 1.8, "effective_density_of_valence_states_at_300_K_per_cm3": 6.1e+19, "valence_top_at": "zone-boundary point k = (1, 0, 0)", "distance_to_the_next_valence_band_eV": 0.0}, "ground_state": {"method": "r²SCAN+rVV10", "program": "dft", "energy_above_hull_meV_per_atom": 55, "magnetic_order": "none"}, "notes_on_the_results": {"notes": ["Two bands meet at the valence top, to within 5 meV."]}, "run_times": {"this_property": ["r²SCAN+rVV10 single point with band energies, 2 runs (8 atoms, 3×3×3 k-mesh): 12 s (bands at 6 k-points) and 19 s (bands at 27 k-points) on 4 vCPUs (AMD EPYC).", "r²SCAN+rVV10 single point with band energies, 4 runs (8 atoms, 3×3×3 k-mesh): from 9 s (bands at 73 k-points) to 29 s (bands at 320 k-points) on 16 vCPUs, summing to 73 s.", "BoltzTraP2, band interpolation and Boltzmann transport (8 atoms, 5 bands, 181 irreducible k-points): 7 s on 4 vCPUs (AMD EPYC).", "Together these used 22 vCPU-minutes."]}}